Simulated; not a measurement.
{"material": "amorphous Si₇₆Na₂₄ oxide", "family": "silicate glasses and oxynitrides", "design": {"base": "Si", "second": "Na", "second_percent": 24, "third": null, "third_percent": 0, "fourth": null, "fourth_percent": 0, "nitrogen": 0}, "nominal_atomic_percent": {"Na": 9.09, "O": 62.12, "Si": 28.79}, "method": "One cell of this glass, which learned potentials quenched from the melt and DFT then relaxed. One cell's values scatter about the glass's. Springs kept the hot anions from pairing. So fast a quench leaves more disorder than a real glass has, and the composition may really crystallise or unmix. VASP then calculated the cells in r²SCAN+rVV10 at one k-point, without spin. A cell counts as relaxed if no force is over 0.15 eV/Å. A learned potential proposes how the ions follow a strain or a field, and directions in which it slides are pinned. That can leave one cell's modulus a fifth too high. The moduli are Voigt's averages, an upper bound. Neighbours are counted within 1.32 times the cation's usual distance to its three nearest anions, and their means are over the cations. The mean bond length averages each kind of bond's median. The formation energy is from the elements' crystals and molecules, whose runs had their own cutoff and k-meshes, with no correction. The electrons' responses are plain r²SCAN's. The spectrum is of independent electrons on a finer mesh, with the empty bands raised by HSE06's shift. Tauc's line is fitted where α is 30,000 to 200,000 per cm, and no gap is given where it ends well below the cells' lowest transitions. The index is at 633 nm, from ε∞ in a finite field, with that spectrum's dispersion.", "check_against_measurements": {"summary": "Against measurements on dense films and bulk glasses of oxides and oxynitrides, this method's mean error, and its root-mean-square error in a change, were: density 1% low and 5% (45 cases); Young's modulus 18% low and 21% (29 cases); index 1% high and 3% (34 cases); dielectric constant κ 3% low and 37% (76 cases); Tauc gap 13% low and 23% (31 cases, and 1 with no value). Over amorphous materials of all sorts, they were 1% high and 2% for 50 bond lengths, and 1% high and 13% for 53 coordination numbers. No formation energy or thermal conductivity was compared.", "properties": {"density": {"bar": "met", "least_change_taken_as_resolved": "12%"}, "Young's modulus": {"bar": "missed, with an error in a change of 21% (23% among films), against a bar of 11% and 64% for predicting no change", "least_change_taken_as_resolved": "26%"}, "refractive index": {"bar": "missed, with an error in a change of 4.1% among films, against a bar of 3.5% and 19% for predicting no change", "least_change_taken_as_resolved": "7%"}, "dielectric constant κ": {"bar": "missed, with an error in a change of 37% (45% among films), against a bar of 15% and 90% for predicting no change", "least_change_taken_as_resolved": "45%"}, "Tauc gap": {"bar": "missed, with an error in a change of 23%, against a bar of 9% and 39% for predicting no change", "least_change_taken_as_resolved": "26%"}, "mean bond length": {"bar": "missed, with an error in a change of 2.7% among films, against a bar of 2% and 22% for predicting no change", "least_change_taken_as_resolved": "4%"}, "mean coordination number": {"bar": "missed, with an error in a change of 13% (15% among films), against a bar of 10% and 69% for predicting no change", "least_change_taken_as_resolved": "17%"}}}, "atoms_in_the_cell": {"Na": 10, "O": 63, "Si": 29}, "density_g_per_cm3": 2.352, "youngs_modulus_gpa": 54.568, "mean_coordination": 4.231, "mean_bond_length_angstrom": 1.848, "formation_energy_ev_per_atom": -2.849, "bulk_modulus_gpa": 30.264, "shear_modulus_gpa": 22.746, "failures": [], "structure_from_the_learned_potential": {"cubic_cell_side_angstrom": 11.338, "positions_angstrom": {"Na": [[10.984, 7.03, 8.744], [8.193, 1.644, 7.745], [9.947, 4.129, 8.569], [2.096, 8.275, 6.395], [0.568, 10.582, 3.742], [10.536, 9.901, 6.547], [11.22, 2.819, 4.803], [5.775, 3.573, 1.388], [7.407, 6.66, 7.48], [9.723, 9.838, 1.164]], "O": [[8.426, 6.905, 0.547], [10.206, 2.591, 6.953], [7.217, 8.749, 1.942], [5.987, 3.003, 5.872], [7.403, 1.052, 4.873], [6.385, 8.032, 5.879], [2.825, 8.585, 10.779], [3.827, 4.19, 4.844], [2.043, 6.294, 0.087], [5.778, 5.648, 5.874], [1.4, 4.638, 4.788], [4.193, 8.796, 5.472], [4.098, 7.325, 1.433], [1.346, 10.263, 5.94], [5.41, 0.79, 8.721], [10.397, 2.137, 0.395], [3.49, 0.825, 1.933], [1.406, 1.307, 11.174], [4.299, 4.85, 10.945], [10.755, 9.131, 8.732], [6.309, 6.212, 2.043], [3.785, 10.89, 11.028], [4.131, 4.218, 7.356], [1.209, 1.548, 6.392], [1.043, 7.252, 4.437], [2.487, 2.891, 3.134], [4.208, 4.757, 2.529], [9.476, 4.546, 11.15], [6.923, 5.139, 10.826], [3.494, 0.375, 6.879], [0.598, 6.316, 6.888], [8.074, 11.07, 2.683], [8.046, 2.805, 1.118], [10.713, 11.022, 10.679], [5.825, 10.536, 6.726], [10.911, 6.528, 2.392], [5.703, 3.292, 9.428], [2.746, 5.712, 9.019], [1.633, 10.503, 9.402], [4.044, 9.844, 8.681], [9.754, 10.975, 4.799], [5.198, 1.62, 0.007], [1.625, 8.104, 1.889], [3.305, 2.086, 9.53], [0.766, 2.518, 8.83], [5.706, 10.825, 1.544], [9.334, 4.418, 2.789], [1.83, 3.857, 10.744], [8.512, 6.883, 3.227], [9.348, 1.914, 3.397], [3.825, 6.829, 6.82], [8.826, 6.2, 9.226], [6.122, 10.023, 4.07], [10.315, 5.679, 4.846], [11.313, 0.029, 1.821], [2.6, 0.599, 4.403], [8.595, 2.507, 9.737], [10.935, 0.293, 8.114], [4.938, 1.721, 3.826], [2.042, 5.62, 2.669], [5.378, 5.919, 8.808], [4.586, 6.884, 3.99], [7.038, 3.195, 3.416]], "Si": [[4.892, 1.936, 9.752], [6.323, 2.199, 4.504], [1.801, 2.389, 10.062], [0.063, 1.751, 7.55], [2.73, 5.153, 10.552], [3.37, 1.556, 3.368], [6.736, 10.158, 2.587], [5.623, 4.81, 9.979], [1.087, 6.891, 2.85], [5.65, 9.469, 5.512], [11.309, 0.784, 0.45], [8.465, 5.744, 10.696], [4.547, 0.351, 0.832], [3.957, 5.705, 7.962], [2.144, 0.271, 5.959], [3.027, 9.961, 9.964], [4.658, 11.044, 7.75], [2.752, 4.444, 3.624], [0.553, 5.915, 5.382], [9.104, 2.921, 11.153], [9.767, 5.867, 3.338], [7.594, 7.173, 1.918], [4.946, 4.252, 5.947], [11.316, 10.492, 9.248], [8.485, 3.067, 2.654], [2.684, 7.632, 0.726], [4.944, 7.15, 5.57], [8.733, 0.499, 4.01], [4.745, 6.269, 2.512]]}}, "structure_relaxed_by_dft": {"cubic_cell_side_angstrom": 11.315, "positions_angstrom": {"Na": [[10.971, 6.987, 8.746], [8.182, 1.624, 7.715], [9.905, 4.117, 8.552], [2.092, 8.256, 6.412], [0.58, 10.509, 3.746], [10.512, 9.854, 6.525], [11.206, 2.787, 4.77], [5.761, 3.563, 1.385], [7.371, 6.639, 7.472], [9.69, 9.809, 1.152]], "O": [[8.429, 6.881, 0.56], [10.173, 2.595, 6.922], [7.197, 8.732, 1.915], [5.971, 2.983, 5.873], [7.395, 1.041, 4.851], [6.378, 8.018, 5.862], [2.819, 8.572, 10.753], [3.822, 4.178, 4.832], [2.024, 6.29, 0.106], [5.769, 5.634, 5.874], [1.392, 4.626, 4.774], [4.18, 8.789, 5.458], [4.102, 7.313, 1.423], [1.341, 10.236, 5.951], [5.405, 0.794, 8.704], [10.381, 2.119, 0.402], [3.477, 0.81, 1.922], [1.41, 1.292, 11.156], [4.284, 4.846, 10.935], [10.74, 9.097, 8.706], [6.303, 6.184, 2.04], [3.783, 10.875, 10.984], [4.1, 4.207, 7.346], [1.205, 1.552, 6.379], [1.045, 7.249, 4.452], [2.469, 2.878, 3.123], [4.193, 4.734, 2.512], [9.471, 4.527, 11.119], [6.912, 5.133, 10.81], [3.491, 0.389, 6.866], [0.622, 6.29, 6.897], [8.076, 11.044, 2.666], [8.027, 2.803, 1.114], [10.7, 10.988, 10.656], [5.827, 10.526, 6.701], [10.889, 6.542, 2.401], [5.695, 3.304, 9.397], [2.723, 5.709, 9.015], [1.635, 10.492, 9.362], [4.049, 9.813, 8.649], [9.762, 10.963, 4.782], [5.186, 1.635, 0.005], [1.632, 8.111, 1.901], [3.294, 2.094, 9.503], [0.748, 2.51, 8.82], [5.709, 10.817, 1.52], [9.305, 4.436, 2.778], [1.812, 3.849, 10.739], [8.49, 6.897, 3.242], [9.337, 1.925, 3.386], [3.804, 6.813, 6.799], [8.813, 6.192, 9.205], [6.109, 10.0, 4.044], [10.292, 5.684, 4.854], [11.292, 0.004, 1.828], [2.588, 0.584, 4.393], [8.58, 2.487, 9.71], [10.898, 0.292, 8.089], [4.924, 1.708, 3.818], [2.047, 5.628, 2.674], [5.353, 5.923, 8.793], [4.572, 6.864, 3.982], [7.017, 3.195, 3.413]], "Si": [[4.883, 1.947, 9.723], [6.308, 2.19, 4.498], [1.79, 2.385, 10.047], [0.05, 1.754, 7.53], [2.711, 5.147, 10.549], [3.355, 1.543, 3.356], [6.728, 10.142, 2.565], [5.607, 4.816, 9.966], [1.09, 6.896, 2.86], [5.643, 9.454, 5.491], [11.293, 0.768, 0.458], [8.457, 5.73, 10.679], [4.537, 0.356, 0.817], [3.929, 5.697, 7.95], [2.139, 0.272, 5.953], [3.025, 9.94, 9.925], [4.658, 11.026, 7.727], [2.747, 4.431, 3.611], [0.558, 5.902, 5.386], [9.092, 2.903, 11.128], [9.744, 5.877, 3.346], [7.58, 7.157, 1.92], [4.931, 4.238, 5.944], [11.294, 10.468, 9.217], [8.466, 3.079, 2.649], [2.68, 7.629, 0.731], [4.932, 7.138, 5.561], [8.733, 0.503, 3.991], [4.737, 6.248, 2.504]]}}, "run_times": ["melt and quench on the learned potential PET-MAD-S 1.6, 3 runs (102 atoms): 3,401 to 3,826 s each on 4 vCPUs (Intel Xeon).", "r²SCAN+rVV10 relaxation in VASP, 6 runs (96 to 102 atoms): 450 to 2,447 s each on 16 vCPUs (AMD EPYC, Intel Xeon).", "r²SCAN response to a field in VASP, 4 runs (99 to 102 atoms): 634 to 1,390 s each on 16 vCPUs (AMD EPYC, Intel Xeon).", "r²SCAN+rVV10 force constants in VASP, 4 runs (99 to 102 atoms): 796 to 1,262 s each on 16 vCPUs (AMD EPYC, Intel Xeon).", "r²SCAN+rVV10 elastic constants in VASP, 6 runs (96 to 102 atoms): 918 to 3,074 s each on 16 vCPUs (AMD EPYC, Intel Xeon).", "HSE06 levels in VASP, 4 runs (99 to 102 atoms): 138 to 212 s each on 16 vCPUs (AMD EPYC, Intel Xeon).", "r²SCAN optical spectrum in VASP, 4 runs (99 to 102 atoms): 340 to 711 s each on 16 vCPUs (AMD EPYC, Intel Xeon).", "melt and quench on the learned potential PET-MAD-S 1.6 (with VASP's single points, to correct its pressure), 3 runs (96 to 99 atoms): 5,493 to 7,212 s each on 4 vCPUs (AMD EPYC).", "r²SCAN response to a field in VASP (again, by damped steps, as the Born charges had missed their sum rule), 3 runs (99 to 102 atoms): 1,076 to 2,211 s each on 16 vCPUs (AMD EPYC, Intel Xeon)."]}